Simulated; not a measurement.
{"formula": "LuYO3", "space_group": "C2", "property": "surface energy and band edges", "of": {"face": "(1 1 -1)", "terminations": ["Lu2YO3, with LuO3 at 0.26 Å beneath it as cut", "O, with YO at 0.10 Å, O at 0.22 Å and 2 Y at 0.33 Å beneath it as cut"]}, "method": {"name": "r²SCAN on a slab, with HSE06 for the band edges that are marked so", "program": "dft", "known_error": "In our tests on ten faces, ionisation energies were on average 0.4 eV off in HSE06 and 0.8 in r²SCAN, and up to 1.1 and 1.7 too low (MgO), and seven faces' affinities 0.3 and 0.4 eV off on average, and up to 0.9 and 1.2; the surface energy is untested."}, "notes": ["The band edges are the crystal's own, and leave out the face's states in the gap, which either side may hold.", "The cut breaks 7.7 Lu–O (2.20 to 2.30 Å) and 7.7 Y–O (2.24 to 2.35 Å) bonds per nm², for the two new faces together.", "The slab's two sides differ, so its energy and stress are their means, and any pair of numbers is in the order of the terminations.", "The slab is bare and stoichiometric. A learned potential (PET-OMat) chose its cut and starting positions, from which r²SCAN relaxed it, with its middle held. A reconstruction may have been missed.", "The remaining notes are on the crystal's structure and ground state.", "The gap in r²SCAN is typically 20 to 30% too narrow, by our tests."], "caution": "Some of these results are doubtful; see the notes after them.", "values": {"mean_surface_energy_J_per_m2": 1.41, "ionisation_energy_eV": [5.12, 5.04], "electron_affinity_eV": [0.71, 0.63], "ionisation_energy_hse06_eV": [5.94, 5.89], "electron_affinity_hse06_eV": [0.37, 0.32], "filled_surface_states_above_valence_top_eV": 0.32, "empty_surface_states_below_conduction_bottom_eV": 0.75, "mean_tensile_surface_stress_averaged_over_directions_N_per_m": 0.4, "outer_atoms_move_out_from_slab_middle_A": [{"Lu": -0.21, "O": -0.05, "Y": -0.12}, {"O": -0.09}]}, "structure": {"cell": {"a": 14.822, "b": 10.485, "c": 10.481, "beta": 135}, "sites": [["Lu", "2a", 0, 0, 0], ["Lu", "2a", 0, 0.4987, 0], ["Lu", "4c", 0.2181, 0.4671, 0.9683], ["Lu", "4c", 0.249, 0.2171, 0.2156], ["Lu", "4c", 0.2491, 0.717, 0.2806], ["Y", "2b", 0, 0.4357, 0.5], ["Y", "2b", 0, 0.9343, 0.5], ["Y", "4c", 0.0009, 0.217, 0.7515], ["Y", "4c", 0.0024, 0.7175, 0.7549], ["Y", "4c", 0.2187, 0.9671, 0.4684], ["O", "4c", 0.0994, 0.3477, 0.9925], ["O", "4c", 0.0989, 0.8472, 0.2039], ["O", "4c", 0.101, 0.0886, 0.4936], ["O", "4c", 0.1016, 0.5882, 0.7109], ["O", "4c", 0.1278, 0.5756, 0.2768], ["O", "4c", 0.1299, 0.3566, 0.4793], ["O", "4c", 0.1302, 0.0733, 0.9791], ["O", "4c", 0.1323, 0.8589, 0.785], ["O", "4c", 0.1407, 0.1195, 0.2578], ["O", "4c", 0.1422, 0.8123, 0.5228], ["O", "4c", 0.1442, 0.616, 0.0255], ["O", "4c", 0.1454, 0.316, 0.7663]], "relaxed_in": "r²SCAN", "starting_structure": "a guess, made by putting other elements into another crystal's structure, and relaxing or resizing it with learned potentials", "slab": {"atoms": 120, "thickness_A": 22.2, "surface_cell": {"a": 9.08, "b": 9.08, "gamma": 109.5}}}, "ground_state": {"method": "r²SCAN", "program": "dft", "energy_above_hull_meV_per_atom": 3, "magnetic_order": "none"}, "notes_on_the_results": {"notes": ["The lowest of the face's empty states lies only 1.39 eV under the lower of the two vacuum levels. If it's on that side, it may reach well outside the face.", "Another cut of this face gives 1.4 J/m², as the mean of its two sides."]}, "run_times": {"this_property": ["The learned potential PET-OMat, first guess at the structure, which DFT may not use (40 atoms): 11 s on 4 vCPUs (AMD EPYC).", "The learned potential PET-OMat, screening and relaxations of candidate slabs, 4 runs: from 73 s (at most 128 atoms, 1 face) to 9.0 min (at most 128 atoms, 12 faces) on 16 vCPUs (AMD EPYC), summing to 17 min.", "r²SCAN single point, 23 runs: from 15 s (80 atoms, 4 k-points, cell with vacuum) to 4.9 min (240 atoms, 4 k-points, cell with vacuum) on 16 vCPUs (AMD EPYC), summing to 33 min.", "r²SCAN relaxation in a fixed cell, 10 runs (4 k-points, cell with vacuum): from 44 s (80 atoms, 6 steps) to 7.3 min (240 atoms, 6 steps) on 16 vCPUs (AMD EPYC), summing to 19 min.", "r²SCAN single point with band energies, 5 runs (bands at 14 k-points, cell with vacuum): from 3.0 min (120 atoms, 9 k-points) to 18 min (240 atoms, 4 k-points) on 16 vCPUs (AMD EPYC), summing to 32 min.", "r²SCAN single point with band energies, 2 runs (40 atoms, bands at 1 k-point): 15 s (2×2×2 k-mesh) and 37 s (16 k-points) on 4 vCPUs (AMD EPYC).", "HSE06 single point (40 atoms, 2×2×2 k-mesh): 38 s on 16 vCPUs (AMD EPYC).", "HSE06 single point, 5 runs (cell with vacuum): from 1.7 min (80 atoms, 4 k-points) to 3.5 min (160 atoms, 1 k-point) on 16 vCPUs (AMD EPYC), summing to 14 min.", "Together these used 31 vCPU-hours.", "These runs were for 5 cuts of its faces together."]}}